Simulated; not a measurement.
{"material": "Mg₂Cu on GaN(000-1)", "family": "contacts to nitride semiconductors", "design": {"semiconductor": "GaN", "face": "(000-1)", "contact": "Mg2Cu"}, "name": "Mg₂Cu on GaN(000-1)", "semiconductor": "GaN", "semiconductor_face": "(000-1)", "contact": "Mg2Cu", "contact_structure": "relaxed from COD 1525235", "contact_space_group": "Fddd", "spin": "none, so any magnetic order is left out", "terminating_element": null, "segregated_element": null, "method": "Periodic cells of alternating semiconductor and contact, each with two interfaces and its own orientation of the contact, which takes the strain. The learned potential PET-MAD chose each cell's endings and arrangement. Our DFT code then relaxed all but the semiconductor's middle in r²SCAN (PAW, 480 eV). A barrier joins r²SCAN's Fermi level to the bulk's HSE06 band edges through the electrostatic potential in that middle, with spin–orbit coupling in the valence edge. It is the named face's, and the interface energy is the mean of that face's and the opposite one's. The interface energy is against the bulk semiconductor and the strained contact, whose strain energy is the learned potential's, at the chemical potentials given, which are in the middle of any range that is left free, and against the pure element for any added atoms. That with no reservoir has each cell at the potentials that favour it least, of those that the two crystals allow. A relaxation has settled once its forces are under 0.12 eV/Å and the next step promises under 0.03 eV, or once they are under 0.35 eV/Å and two steps have gained under 0.03 eV.", "check_against_measurements": {"summary": "This method failed its comparison with measurements on such contacts. Against published electron barriers of 13 contacts on GaN and AlN, it was 1.16 eV off (root mean square), though studies of n-type and p-type layers differ by more than that among themselves. Within one study, the difference between two contacts was 1.00 eV off, which is worse than the 0.42 eV of predicting none. AlGaN₂, BN, most compounds and interface energies are unchecked. That comparison came before the search was made to favour stoichiometric faces, and a rerun of most of its cases was still worse than predicting none. The calculated gaps of GaN and AlN are 3.15 and 5.61 eV, against a measured 3.43 (Liu et al., MRS Proceedings) and 6.02 (Physical Review B 82, 075208, 2010). So these values are this method's, and aren't known to be a real contact's.", "properties": {}}, "notes": ["on this polar face the barrier is rough, as the potential's slope in the semiconductor's middle is followed in a straight line to the face", "every interface is clean and at 0 K; the search lets the outer 3 to 4 Å of each crystal mix, which for a reactive metal can take up most or all of the contact, as that may be only 11 Å thick", "the search is short and can miss the lowest arrangement, and the barriers have no image lowering or band bending", "the k-mesh is shifted to leave out the zone's centre, so states at a band's very edge aren't sampled; a negative barrier means that the Fermi level lies in the band, and its size is rough", "VASP supplied the band edges' small steps from the k-mesh to the true extrema, and the spin–orbit shift", "in choosing the cells, any more or less N than a stoichiometric face has was priced at whichever end of the semiconductor's range of chemical potentials favours it least", "the search could add or remove outer atoms, so the element that meets the contact needn't be the one that usually ends this face"], "electron_barrier_eV": 0.44, "hole_barrier_eV": 2.71, "hse06_band_gap_eV": 3.15, "interface_energy_J_per_m2": 1.1, "interface_energy_with_no_reservoir_J_per_m2": 1.34, "values_are": "means over the cells", "cells_without_a_result": 0, "barrier_standard_error_eV": 0.19, "barrier_standard_error_is": "from the 0.27 eV by which such a contact's cells usually scatter", "chemical_potentials_against_the_elements_eV": {"Ga": -0.65, "N": -0.65, "Mg": -0.07, "Cu": -0.15}, "cells": [{"contact_face": "(011)", "contact_strains_percent": [5.7, -5.7], "area_angstrom2": 52.8, "formula": "Cu15Ga48Mg33N50", "electron_barrier_eV": 0.52, "hole_barrier_eV": 2.63, "interface_energy_J_per_m2": 1.16, "rough_electron_barrier_at_the_opposite_face_eV": 1.03, "depth_of_the_deepest_atom_whose_bonding_differs_from_the_bulks_angstrom": 5.2, "k_mesh": [6, 4, 1], "largest_force_eV_per_angstrom": 0.08, "relaxation_settled": true, "thickest_mixed_layer_angstrom": 0.2, "contact_atoms": 48, "contact_atoms_over_3.6_angstrom_from_the_semiconductors": 34, "structure_from_the_learned_potential": {"lattice_angstrom": [[4.783, 2.761, 0.0], [-4.783, 8.284, 0.0], [-1.253, 2.308, 37.394]], "species": ["Mg", "Cu", "Cu", "Mg", "Mg", "Mg", "Mg", "Cu", "Cu", "Mg", "N", "N", "Mg", "Mg", "Ga", "Ga", "Ga", "N", "N", "N", "N", "N", "Ga", "Ga", "Ga", "N", "Ga", "Ga", "Ga", "Ga", "Ga", "Ga", "N", "N", "N", "N", "N", "N", "Ga", "Ga", "Ga", "Ga", "Ga", "Ga", "N", "N", "N", "N", "N", "N", "Ga", "Ga", "Ga", "Ga", "Ga", "Ga", "N", "N", "N", "N", "N", "N", "Ga", "Ga", "Ga", "Ga", "Ga", "Ga", "N", "N", "N", "N", "N", "N", "Ga", "Ga", "Ga", "Ga", "Ga", "Ga", "N", "N", "N", "N", "N", "N", "Ga", "Ga", "Ga", "Ga", "Ga", "Ga", "N", "N", "N", "N", "N", "N", "Ga", "Ga", "Ga", "Ga", "Ga", "Ga", "N", "N", "N", "N", "N", "N", "Mg", "Mg", "Mg", "Mg", "Cu", "Mg", "Mg", "Cu", "Mg", "Cu", "Mg", "Mg", "Mg", "Mg", "Cu", "Cu", "Mg", "Mg", "Mg", "Mg", "Cu", "Cu", "Mg", "Mg", "Mg", "Mg", "Cu", "Cu", "Mg", "Mg", "Mg", "Mg", "Cu", "Cu", "Mg", "Mg"], "cartesian_positions_angstrom": [[-0.321, 2.305, -12.874], [0.393, 8.904, -12.538], [1.762, 4.292, -12.576], [-1.717, 6.909, -12.387], [1.904, 6.809, -12.546], [2.912, 1.979, -12.145], [0.058, 5.371, -10.62], [-2.941, 5.136, -10.325], [1.068, 2.998, -10.5], [-3.908, 8.203, -10.795], [2.256, 1.377, -10.323], [-1.585, 6.554, -10.185], [3.126, 5.263, -10.194], [-0.857, 8.467, -10.123], [1.762, 1.096, -8.449], [-1.542, 6.492, -8.19], [0.172, 3.707, -8.247], [0.092, 0.044, -8.912], [3.286, 5.509, -7.588], [-1.501, 8.392, -7.604], [0.054, 5.56, -7.534], [-3.136, 5.659, -7.416], [0.11, 9.593, -7.628], [3.488, 3.55, -7.733], [1.598, 6.586, -8.214], [1.71, 2.764, -7.46], [1.624, 8.287, -5.455], [-1.611, 8.288, -5.553], [3.197, 5.541, -5.541], [0.018, 5.531, -5.554], [-0.039, -0.012, -5.516], [1.585, 2.742, -5.499], [-0.009, 9.169, -4.854], [-3.2, 9.188, -4.886], [1.607, 6.441, -4.898], [-1.568, 6.458, -4.892], [3.158, 3.707, -4.858], [-0.001, 3.691, -4.902], [0.0, 9.204, -2.917], [-3.188, 9.204, -2.917], [1.594, 6.443, -2.917], [-1.594, 6.443, -2.917], [3.188, 3.682, -2.917], [0.0, 3.682, -2.917], [1.594, 8.284, -2.277], [-1.594, 8.284, -2.277], [3.188, 5.522, -2.277], [0.0, 5.522, -2.277], [0.0, 0.0, -2.277], [1.594, 2.761, -2.277], [1.594, 8.284, -0.32], [-1.594, 8.284, -0.32], [3.188, 5.522, -0.32], [0.0, 5.522, -0.32], [0.0, 0.0, -0.32], [1.594, 2.761, -0.32], [0.0, 9.204, 0.32], [-3.188, 9.204, 0.32], [1.594, 6.443, 0.32], [-1.594, 6.443, 0.32], [3.188, 3.682, 0.32], [0.0, 3.682, 0.32], [0.0, 9.204, 2.277], [-3.188, 9.204, 2.277], [1.594, 6.443, 2.277], [-1.594, 6.443, 2.277], [3.188, 3.682, 2.277], [0.0, 3.682, 2.277], [1.594, 8.284, 2.917], [-1.594, 8.284, 2.917], [3.188, 5.522, 2.917], [0.0, 5.522, 2.917], [0.0, 0.0, 2.917], [1.594, 2.761, 2.917], [1.599, 8.28, 4.866], [-1.592, 8.281, 4.853], [3.184, 5.532, 4.864], [0.002, 5.526, 4.865], [0.002, 0.005, 4.859], [1.593, 2.769, 4.856], [-0.002, 9.203, 5.498], [-3.179, 9.21, 5.502], [1.589, 6.442, 5.536], [-1.593, 6.446, 5.524], [3.186, 3.687, 5.504], [-0.001, 3.684, 5.52], [0.002, 9.196, 7.424], [3.185, 3.702, 7.433], [-3.157, 9.219, 7.43], [-0.014, 3.69, 7.459], [-1.591, 6.441, 7.466], [1.575, 6.435, 7.488], [-4.762, 8.295, 8.024], [1.597, 2.769, 8.111], [1.584, 8.299, 8.1], [-1.594, 2.758, 8.122], [-0.025, 5.507, 8.165], [-1.585, 8.291, 8.14], [-4.744, 8.281, 9.903], [1.596, 2.823, 10.028], [1.565, 8.298, 10.022], [3.148, 5.531, 10.059], [-1.544, 8.266, 10.081], [-0.039, 5.502, 10.136], [1.57, 6.456, 10.635], [3.253, 3.636, 10.728], [-1.652, 6.461, 10.823], [0.004, 9.297, 10.786], [1.594, 0.928, 10.857], [0.002, 3.602, 10.864], [-0.11, 1.643, 12.092], [3.142, 1.906, 12.114], [1.654, 6.948, 12.57], [-3.426, 7.389, 12.376], [-1.119, 6.379, 12.795], [0.24, 4.219, 12.956], [-0.711, 8.414, 14.414], [4.311, 2.72, 14.412], [2.922, 4.982, 14.487], [0.534, 6.149, 14.705], [1.559, 1.967, 14.786], [-2.164, 5.403, 15.008], [0.133, 4.146, 16.444], [-3.439, 7.743, 16.395], [2.195, 6.123, 16.758], [-1.367, 9.622, 16.684], [-0.114, 7.328, 17.101], [3.597, 3.91, 17.073], [1.458, 2.091, 18.381], [-2.233, 5.471, 18.381], [-2.075, 8.101, 18.723], [-0.915, 3.206, 18.778], [1.148, 5.162, 19.062], [-0.018, 10.067, 19.019], [3.384, 3.999, 20.566], [-0.125, 7.481, 20.457], [0.705, 3.163, 20.823], [-2.822, 6.672, 20.738], [-1.575, 4.38, 21.123], [-2.715, 9.272, 21.086], [-0.06, 10.204, 22.337], [1.08, 5.271, 22.488], [1.275, 7.927, 22.686], [2.326, 2.933, 22.95], [-0.309, 2.179, 23.203], [-1.496, 7.23, 23.1]]}, "structure_relaxed_in_r2scan": {"lattice_angstrom": [[4.783, 2.761, 0.0], [-4.783, 8.284, 0.0], [-1.418, 2.24, 37.854]], "species": ["Mg", "Cu", "Cu", "Mg", "Mg", "Mg", "Mg", "Cu", "Cu", "Mg", "N", "N", "Mg", "Mg", "Ga", "Ga", "Ga", "N", "N", "N", "N", "N", "Ga", "Ga", "Ga", "N", "Ga", "Ga", "Ga", "Ga", "Ga", "Ga", "N", "N", "N", "N", "N", "N", "Ga", "Ga", "Ga", "Ga", "Ga", "Ga", "N", "N", "N", "N", "N", "N", "Ga", "Ga", "Ga", "Ga", "Ga", "Ga", "N", "N", "N", "N", "N", "N", "Ga", "Ga", "Ga", "Ga", "Ga", "Ga", "N", "N", "N", "N", "N", "N", "Ga", "Ga", "Ga", "Ga", "Ga", "Ga", "N", "N", "N", "N", "N", "N", "Ga", "Ga", "Ga", "Ga", "Ga", "Ga", "N", "N", "N", "N", "N", "N", "Ga", "Ga", "Ga", "Ga", "Ga", "Ga", "N", "N", "N", "N", "N", "N", "Mg", "Mg", "Mg", "Mg", "Cu", "Mg", "Mg", "Cu", "Mg", "Cu", "Mg", "Mg", "Mg", "Mg", "Cu", "Cu", "Mg", "Mg", "Mg", "Mg", "Cu", "Cu", "Mg", "Mg", "Mg", "Mg", "Cu", "Cu", "Mg", "Mg", "Mg", "Mg", "Cu", "Cu", "Mg", "Mg"], "cartesian_positions_angstrom": [[-0.367, 2.394, -12.955], [0.323, 8.997, -12.529], [1.711, 4.36, -12.628], [-1.783, 6.929, -12.3], [1.745, 6.885, -12.661], [2.809, 2.008, -12.155], [0.113, 5.518, -10.585], [-3.065, 5.263, -10.393], [1.012, 3.096, -10.547], [-4.077, 8.376, -10.834], [2.181, 1.436, -10.301], [-1.588, 6.568, -10.166], [3.102, 5.456, -10.276], [-0.944, 8.536, -10.1], [1.717, 1.116, -8.449], [-1.56, 6.515, -8.194], [0.148, 3.741, -8.255], [0.05, 0.072, -8.9], [3.273, 5.539, -7.566], [-1.529, 8.418, -7.594], [0.04, 5.589, -7.518], [-3.155, 5.684, -7.412], [0.085, 9.635, -7.613], [3.411, 3.607, -7.829], [1.58, 6.626, -8.232], [1.685, 2.793, -7.451], [1.617, 8.291, -5.465], [-1.614, 8.292, -5.554], [3.197, 5.542, -5.543], [0.014, 5.538, -5.556], [-0.034, -0.027, -5.524], [1.584, 2.752, -5.502], [-0.012, 9.154, -4.824], [-3.201, 9.195, -4.877], [1.609, 6.442, -4.886], [-1.573, 6.458, -4.88], [3.166, 3.706, -4.852], [-0.003, 3.698, -4.889], [0.0, 9.204, -2.917], [-3.188, 9.204, -2.917], [1.594, 6.443, -2.917], [-1.594, 6.443, -2.917], [3.188, 3.682, -2.917], [0.0, 3.682, -2.917], [1.594, 8.284, -2.277], [-1.594, 8.284, -2.277], [3.188, 5.522, -2.277], [0.0, 5.522, -2.277], [0.0, 0.0, -2.277], [1.594, 2.761, -2.277], [1.594, 8.284, -0.32], [-1.594, 8.284, -0.32], [3.188, 5.522, -0.32], [0.0, 5.522, -0.32], [0.0, 0.0, -0.32], [1.594, 2.761, -0.32], [0.0, 9.204, 0.32], [-3.188, 9.204, 0.32], [1.594, 6.443, 0.32], [-1.594, 6.443, 0.32], [3.188, 3.682, 0.32], [0.0, 3.682, 0.32], [0.0, 9.204, 2.277], [-3.188, 9.204, 2.277], [1.594, 6.443, 2.277], [-1.594, 6.443, 2.277], [3.188, 3.682, 2.277], [0.0, 3.682, 2.277], [1.594, 8.284, 2.917], [-1.594, 8.284, 2.917], [3.188, 5.522, 2.917], [0.0, 5.522, 2.917], [0.0, 0.0, 2.917], [1.594, 2.761, 2.917], [1.599, 8.278, 4.872], [-1.59, 8.278, 4.86], [3.185, 5.527, 4.868], [0.002, 5.523, 4.871], [0.004, 0.0, 4.866], [1.594, 2.764, 4.863], [0.0, 9.2, 5.494], [-3.177, 9.207, 5.496], [1.593, 6.44, 5.527], [-1.591, 6.443, 5.516], [3.19, 3.684, 5.497], [0.0, 3.681, 5.508], [0.006, 9.191, 7.436], [3.194, 3.695, 7.441], [-3.155, 9.212, 7.439], [-0.008, 3.684, 7.459], [-1.588, 6.439, 7.473], [1.585, 6.433, 7.494], [-4.759, 8.288, 8.021], [1.602, 2.767, 8.086], [1.59, 8.293, 8.091], [-1.588, 2.754, 8.108], [-0.014, 5.504, 8.134], [-1.582, 8.286, 8.126], [-4.732, 8.267, 9.922], [1.593, 2.81, 10.021], [1.574, 8.29, 10.041], [3.156, 5.521, 10.069], [-1.554, 8.252, 10.095], [-0.032, 5.492, 10.125], [1.573, 6.446, 10.619], [3.257, 3.622, 10.7], [-1.625, 6.44, 10.768], [0.006, 9.28, 10.76], [1.596, 0.942, 10.789], [0.005, 3.609, 10.816], [-0.133, 1.572, 12.141], [3.065, 1.874, 12.132], [1.609, 6.859, 12.588], [-3.584, 7.232, 12.543], [-1.198, 6.34, 12.782], [0.215, 4.163, 12.94], [-0.832, 8.364, 14.468], [4.221, 2.669, 14.448], [2.844, 4.947, 14.536], [0.435, 6.073, 14.759], [1.455, 1.956, 14.821], [-2.277, 5.381, 15.038], [0.035, 4.11, 16.577], [-3.583, 7.725, 16.516], [2.1, 6.142, 16.889], [-1.512, 9.607, 16.826], [-0.247, 7.301, 17.203], [3.486, 3.911, 17.176], [1.355, 2.089, 18.603], [-2.363, 5.45, 18.614], [-2.175, 8.078, 18.941], [-1.043, 3.167, 19.002], [1.021, 5.154, 19.251], [-0.167, 10.105, 19.213], [3.242, 4.032, 20.888], [-0.254, 7.488, 20.738], [0.572, 3.192, 21.133], [-3.0, 6.691, 21.004], [-1.738, 4.39, 21.412], [-2.826, 9.311, 21.324], [-0.165, 10.289, 22.685], [0.916, 5.28, 22.917], [1.12, 7.963, 23.007], [2.169, 2.9, 23.33], [-0.485, 2.193, 23.628], [-1.693, 7.307, 23.469]]}}, {"contact_face": "(001)", "contact_strains_percent": [6.9, 5.7], "area_angstrom2": 26.4, "formula": "Cu4Ga26Mg11N27", "electron_barrier_eV": 0.36, "hole_barrier_eV": 2.79, "interface_energy_J_per_m2": 1.04, "rough_electron_barrier_at_the_opposite_face_eV": 0.2, "depth_of_the_deepest_atom_whose_bonding_differs_from_the_bulks_angstrom": 5.1, "k_mesh": [6, 6, 1], "largest_force_eV_per_angstrom": 0.056, "relaxation_settled": true, "thickest_mixed_layer_angstrom": 0.3, "contact_atoms": 15, "contact_atoms_over_3.6_angstrom_from_the_semiconductors": 9, "structure_from_the_learned_potential": {"lattice_angstrom": [[4.783, 2.761, 0.0], [-4.783, 2.761, 0.0], [3.124, -0.727, 34.519]], "species": ["Mg", "Mg", "Mg", "N", "N", "Ga", "Ga", "Mg", "N", "Ga", "N", "N", "Ga", "Ga", "N", "Ga", "Ga", "Ga", "N", "N", "N", "Ga", "Ga", "Ga", "N", "N", "N", "Ga", "Ga", "Ga", "N", "N", "N", "Ga", "Ga", "Ga", "N", "N", "N", "Ga", "Ga", "Ga", "N", "N", "N", "Ga", "Ga", "Ga", "N", "N", "N", "Ga", "Ga", "Ga", "N", "N", "N", "Mg", "Mg", "Mg", "Cu", "Cu", "Mg", "Mg", "Mg", "Mg", "Cu", "Cu"], "cartesian_positions_angstrom": [[0.845, 1.205, -15.003], [-2.324, 1.246, -13.673], [-0.797, 3.943, -13.68], [-2.299, 1.193, -11.634], [-0.633, 3.819, -11.651], [0.969, 2.962, -11.203], [-2.121, 2.935, -10.831], [4.204, 3.006, -11.158], [1.031, 1.244, -10.46], [1.295, 1.053, -8.486], [-1.81, 2.787, -8.921], [4.595, 2.811, -7.584], [-0.448, 3.597, -7.732], [-1.807, 1.184, -7.816], [1.406, 2.811, -7.551], [-1.575, 2.758, -5.587], [0.0, 0.022, -5.518], [1.571, 2.739, -5.505], [-3.186, 3.673, -4.896], [3.174, 3.661, -4.882], [0.02, 3.706, -4.86], [-3.188, 3.682, -2.917], [3.188, 3.682, -2.917], [0.0, 3.682, -2.917], [-1.594, 2.761, -2.277], [0.0, 0.0, -2.277], [1.594, 2.761, -2.277], [-1.594, 2.761, -0.32], [0.0, 0.0, -0.32], [1.594, 2.761, -0.32], [-3.188, 3.682, 0.32], [3.188, 3.682, 0.32], [0.0, 3.682, 0.32], [-3.188, 3.682, 2.277], [3.188, 3.682, 2.277], [0.0, 3.682, 2.277], [-1.594, 2.761, 2.917], [0.0, 0.0, 2.917], [1.594, 2.761, 2.917], [-1.594, 2.765, 4.861], [0.002, 0.002, 4.86], [1.595, 2.765, 4.861], [-3.189, 3.686, 5.514], [3.191, 3.684, 5.511], [-0.001, 3.683, 5.515], [3.194, 3.682, 7.446], [1.593, 0.929, 7.452], [-0.004, 3.685, 7.452], [-1.604, 2.757, 8.106], [1.596, 2.778, 8.107], [-4.775, 2.761, 8.112], [-1.649, 2.731, 10.031], [1.6, 2.834, 10.032], [-4.727, 2.737, 10.043], [1.595, 0.994, 10.786], [-0.058, 3.654, 10.783], [3.25, 3.653, 10.822], [0.006, 1.89, 12.164], [-1.622, 4.577, 12.166], [1.595, 4.606, 13.664], [1.582, 1.866, 14.36], [-0.816, 3.222, 14.381], [3.984, 3.223, 14.991], [-2.404, 3.253, 16.585], [0.778, 3.223, 16.588], [3.96, 3.237, 18.118], [1.571, 4.627, 18.778], [1.573, 1.852, 18.776]]}, "structure_relaxed_in_r2scan": {"lattice_angstrom": [[4.783, 2.761, 0.0], [-4.783, 2.761, 0.0], [3.082, -0.682, 34.554]], "species": ["Mg", "Mg", "Mg", "N", "N", "Ga", "Ga", "Mg", "N", "Ga", "N", "N", "Ga", "Ga", "N", "Ga", "Ga", "Ga", "N", "N", "N", "Ga", "Ga", "Ga", "N", "N", "N", "Ga", "Ga", "Ga", "N", "N", "N", "Ga", "Ga", "Ga", "N", "N", "N", "Ga", "Ga", "Ga", "N", "N", "N", "Ga", "Ga", "Ga", "N", "N", "N", "Ga", "Ga", "Ga", "N", "N", "N", "Mg", "Mg", "Mg", "Cu", "Cu", "Mg", "Mg", "Mg", "Mg", "Cu", "Cu"], "cartesian_positions_angstrom": [[0.827, 1.131, -14.952], [-2.376, 1.162, -13.669], [-0.814, 3.83, -13.674], [-2.313, 1.149, -11.598], [-0.652, 3.781, -11.611], [0.952, 2.907, -11.226], [-2.138, 2.893, -10.832], [4.234, 2.988, -11.288], [1.011, 1.194, -10.434], [1.264, 0.999, -8.51], [-1.833, 2.73, -8.886], [4.569, 2.773, -7.575], [-0.466, 3.554, -7.731], [-1.829, 1.08, -7.906], [1.385, 2.768, -7.554], [-1.566, 2.767, -5.57], [-0.007, 0.015, -5.526], [1.566, 2.736, -5.513], [-3.192, 3.67, -4.894], [3.173, 3.664, -4.884], [0.029, 3.709, -4.843], [-3.188, 3.682, -2.917], [3.188, 3.682, -2.917], [0.0, 3.682, -2.917], [-1.594, 2.761, -2.277], [0.0, 0.0, -2.277], [1.594, 2.761, -2.277], [-1.594, 2.761, -0.32], [0.0, 0.0, -0.32], [1.594, 2.761, -0.32], [-3.188, 3.682, 0.32], [3.188, 3.682, 0.32], [0.0, 3.682, 0.32], [-3.188, 3.682, 2.277], [3.188, 3.682, 2.277], [0.0, 3.682, 2.277], [-1.594, 2.761, 2.917], [0.0, 0.0, 2.917], [1.594, 2.761, 2.917], [-1.593, 2.762, 4.871], [0.003, -0.001, 4.87], [1.595, 2.763, 4.871], [-3.187, 3.685, 5.508], [3.193, 3.681, 5.505], [-0.0, 3.681, 5.509], [3.198, 3.679, 7.457], [1.596, 0.927, 7.462], [-0.002, 3.68, 7.465], [-1.603, 2.753, 8.094], [1.6, 2.776, 8.095], [-4.77, 2.758, 8.098], [-1.643, 2.73, 10.045], [1.601, 2.823, 10.046], [-4.729, 2.735, 10.054], [1.598, 0.992, 10.759], [-0.056, 3.649, 10.75], [3.254, 3.647, 10.788], [-0.0, 1.889, 12.215], [-1.614, 4.572, 12.215], [1.595, 4.61, 13.828], [1.58, 1.86, 14.401], [-0.814, 3.227, 14.413], [3.989, 3.223, 15.057], [-2.404, 3.242, 16.647], [0.755, 3.198, 16.648], [3.893, 3.208, 18.133], [1.528, 4.608, 18.806], [1.507, 1.808, 18.808]]}}], "notes_on_the_results": {"notes": ["the search could add or remove atoms at the chemical potentials given, as if from a reservoir, and the interface energy includes what that gained; had the two crystals been their only source, with pure elements left over, the same cells would give 1.34 J/m², or less if those elements reacted in turn"]}, "run_times": ["structure search with the learned potential PET-MAD, 3 runs (68 to 206 atoms): 523 to 1,078 s each on 16 vCPUs (AMD EPYC).", "r²SCAN relaxation in our DFT code, 2 runs (68 to 146 atoms): 124 to 227 s each on 16 vCPUs (AMD EPYC).", "r²SCAN single point in our DFT code (146 atoms): 2,098 s on 16 vCPUs (Intel Xeon).", "r²SCAN single point in our DFT code (68 atoms): 55 s on 16 vCPUs (AMD EPYC)."]}